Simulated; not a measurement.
{"formula": "Tl4PuO5", "space_group": "I4/m", "property": "magnetic ordering temperature, exchange couplings and magnons", "method": {"name": "r²SCAN+U (U = 1 eV on Pu) fit to collinear orders' energies, with a classical Monte Carlo", "program": "The DFT code and UppASD 6.0.2", "known_error": "Our tests had too few crystals with such spins to give its error."}, "notes": ["The couplings are from the energies of collinear orders, with the relaxed crystal held. 12 runs were made, in cells of up to 40 atoms. The k-meshes have 15 to 36 points. The order's distortion, which is averaged out of the structure, is left out of these runs too. It lowers the calculated order, so the model can understate that order's stability and its ordering temperature.", "The Curie–Weiss temperature is much rougher than an ordering temperature, and can have the wrong sign where couplings compete.", "With the same couplings, quantum spins S would have mean-field and Curie–Weiss temperatures (S + 1)/S times as large as these classical ones.", "With a U the couplings and magnons may still be too strong. Classical spins order too low, which can hide that in the temperature.", "The remaining notes are on the crystal's structure and ground state.", "r²SCAN+U can choose the wrong magnetic order, or give one to a crystal that really has none."], "caution": "Some of these results are doubtful; see the notes after them.", "values": {"neel_temperature_K": null}, "structure": {"cell": {"a": 9.263, "c": 4.486}, "sites": [["Tl", "8h", 0.2018, 0.4168, 0], ["Pu", "2a", 0, 0, 0], ["O", "2b", 0, 0, 0.5], ["O", "8h", 0.1443, 0.8379, 0]], "relaxed_in": "r²SCAN+U (U = 1 eV on Pu)", "starting_structure": "a calculated one from the Alexandria database"}, "ground_state": {"method": "r²SCAN+U", "program": "dft", "energy_above_hull_meV_per_atom": 91, "magnetic_order": "antiferromagnetic"}, "notes_on_the_results": {"notes": ["Because of the f moments of Pu, none of the figures below is given as a value.", "They are fitted to E = −Σ J e·e over pairs of unit vectors, so a positive J favours parallel spins. There are 3 couplings, out to 9.0 Å, which take in those of longer bonds. The fit misses the energies by 0.02 meV per spin, where those energies span 5.3 meV per spin. The spins are Pu 2.0 μB, by the orders' net moments. Spin–orbit coupling is left out, and the functional describes the f moments of Pu badly, so what follows may be far from the truth.", "The chief couplings in meV, each with the first atom's number of such neighbours and how their spins lie: Pu–Pu −2.44 (2 at 4.49 Å, opposed), +0.10 (8 at 6.92 Å, half opposed), −0.03 (2 at 8.97 Å, parallel).", "All of one atom's couplings add up to: Pu +4.80 meV. In such a sum each counts as positive where it favours this order. In the model, parallel spins lie 4.5 meV per spin above this order, with the structure held.", "This order isn't quite stable in the model, but cooling it in UppASD finds nothing that is lower by a thousandth of its energy.", "In a classical Monte Carlo (UppASD) it orders at 0.75 K, against 19 K in mean field. Its couplings of over a twentieth of the strongest join the spins only into chains. The Monte Carlo's figure then rests on what little holds the order together, and on the shape of the sample that was simulated, so it isn't given as a value. Whether and where the real crystal orders would also depend on quantum fluctuations and on the anisotropy, which is left out. The Curie–Weiss temperature is −16 K for these classical spins.", "Magnons, by UppASD's linear spin-wave theory without anisotropy: their band is 5.1 meV wide, and long waves travel at 3.1 km/s in the fastest direction. The long waves' speed in the slowest direction couldn't be settled.", "The remaining notes are on the crystal's structure and ground state.", "The ground state's moments on plutonium are the spins alone, without the orbital moments that spin–orbit coupling brings. The real moments on plutonium, and their order, may be quite different, or they may vanish.", "An order of the f orbitals strains the crystal by up to 0.4% and shifts atoms by up to 0.01 Å, which is averaged out in the structure that is given."]}, "run_times": {"this_property": ["r²SCAN+U single point, 10 runs (spin-polarised): from 30 s (20 atoms, 36 k-points) to 91 s (40 atoms, 16 k-points) on 16 vCPUs, summing to 9.6 min.", "r²SCAN+U single point, 2 runs (20 atoms, 24 k-points, spin-polarised): 37 to 53 s each on 4 vCPUs (AMD EPYC).", "UppASD, classical Heisenberg Monte Carlo temperature scan with the model's ground state and spin waves (2 spins and 12 couplings per cell, supercells of some thousands of spins): 16 s on 16 vCPUs (Intel Xeon).", "Together these used 2.7 vCPU-hours."]}}